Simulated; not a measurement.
{"formula": "Ti4SnTe8", "space_group": "R-3m", "property": "Mössbauer parameters", "of": {"nucleus": "119Sn"}, "method": {"name": "r²SCAN+rVV10", "program": "dft", "known_error": "In our tests its isomer shifts missed 27 measured ones by 0.12 mm/s on average, and its splittings were typically a quarter off, and too large for tin(II)."}, "notes": ["The parameters are for atoms at rest. Velocities are for the γ ray of 23.87 keV. The splitting has the sign of eQVzz, for the excited level's tabulated quadrupole moment Q of −132 mb (Stone, IAEA, INDC(NDS)-0833, 2021).", "The hyperfine field rests on the calculated magnetic order, leaves out its orbital and dipolar parts, and isn't given as a value. At Sb in Pd₂MnSb it was 15% too large (Phys. Rev. C 13, OSTI 7362589).", "The isomer shift is against CaSnO₃ or SnO₂, from the density at the nucleus by a straight line that is fitted to the measured shifts of 27 sites. How well it ranks similar crystals hasn't been tested.", "Spin–orbit coupling is left out, which can move the gradients at and beside Sn and Te. In our tests it moved some heavy elements' by next to nothing, and Bi's in Bi₂Se₃ by over half.", "The gradients are those of the magnetic state, whose order, uneven filling of the orbitals or slight distortion can give a site a gradient or an asymmetry that the structure's symmetry forbids.", "The remaining notes are on the crystal's structure and ground state.", "r²SCAN+rVV10 can give a metal moments that are too large, or that the real one lacks, and can choose the wrong order."], "caution": "The crystal's structure or ground state is in some doubt; see the notes after the results.", "structure": {"cell": {"a": 7.724, "c": 22.218}, "sites": [["Ti", "3a", 0, 0, 0], ["Ti", "9e", 0.5, 0, 0], ["Sn", "3b", 0, 0, 0.5], ["Te", "6c", 0, 0, 0.2577], ["Te", "18h", 0.1645, 0.8355, 0.0756]], "relaxed_in": "r²SCAN+rVV10", "starting_structure": "a calculated one from the Alexandria database"}, "values": {"sites": {"Sn": {"isomer_shift_mm_per_s": 3.47, "quadrupole_splitting_mm_per_s": 0.17, "Vzz_1e21_V_per_m2": -2.06, "asymmetry": 0, "Vzz_axis": "along c", "contact_hyperfine_field_T": null}}}, "ground_state": {"method": "r²SCAN+rVV10", "program": "dft", "energy_above_hull_meV_per_atom": 64, "magnetic_order": "ferromagnetic", "kind_of_order_is_decided_in_this_method": false}, "notes_on_the_results": {"notes": ["At Sn the calculation gives a contact hyperfine field of −25.3 T, counted as positive along the crystal's net spin moment.", "By Löwdin's projections, Sn's valence shell holds 1.81 s and 1.86 p electrons, of which the p orbital along the axis of Vzz holds 0.63 electrons, and the two across it 0.61 each on average. These counts move charge from anions to cations, so they compare only between sites with like neighbours, and to about 0.03 electron. In our tests an imbalance of under 0.2 electron followed the gradient poorly. In a few test crystals an s electron was worth about +3.6 mm/s of shift, and a p electron −0.4.", "The remaining notes are on the crystal's structure and ground state.", "The magnetic order is undecided, since the lowest states are too close to rank with confidence."]}, "run_times": {"this_property": ["r²SCAN+rVV10 single point with electric field gradients, 2 runs (13 atoms, spin-polarised): 42 s (245 k-points) and 81 s (675 k-points) on 16 vCPUs (AMD EPYC).", "r²SCAN+rVV10 single point (13 atoms, 400 k-points, spin-polarised): 72 s on 16 vCPUs (AMD EPYC).", "Together these used 52 vCPU-minutes."]}}